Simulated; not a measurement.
{"formula": "MgMoO4", "space_group": "C2/m", "property": "relaxed structure and ground state", "method": {"name": "PBE", "program": "VASP 6.6.1", "in_general": "The crystal is relaxed with density functional theory in VASP, a plane-wave PAW code, using PBE, a GGA functional, with spin. DFT starts from a learned potential's guess (PET-MAD or PET-OMat) where that lies near the starting structure, and from the starting structure too where the guess goes far. A few collinear magnetic orders are tried wherever a moment survives, and the relaxation keeps the starting symmetry unless such an order lowers it. All this is at 0 K, for perfectly ordered crystals, without zero-point energy, spin–orbit coupling, a Hubbard U or long-range dispersion forces. VASP gives the energies, forces and stresses, and our own optimiser moves the atoms and the cell, with the stress corrected for the finite cutoff."}, "values": {"volume_Å3_per_atom": 13.92, "density_g_per_cm3": 3.66, "formation_energy_eV_per_atom": -2.324, "band_gap_eV": 3.7, "least_direct_gap_eV": 3.72, "magnetic_order": "none"}, "structure": {"cell": {"a": 10.408, "b": 9.425, "c": 7.098, "beta": 106.4}, "sites": [["Mg", "4g", 0, 0.1799, 0], ["Mg", "4i", 0.2018, 0, 0.3589], ["Mo", "4h", 0, 0.2514, 0.5], ["Mo", "4i", 0.2715, 0, 0.9056], ["O", "4i", 0.1412, 0, 0.0386], ["O", "4i", 0.2036, 0, 0.6481], ["O", "8j", 0.0426, 0.1534, 0.3058], ["O", "8j", 0.1336, 0.3455, 0.0286], ["O", "8j", 0.1402, 0.3563, 0.6071]], "relaxed_in": "PBE", "starting_structure": "a measured one from the Crystallography Open Database", "before_relaxation": {"space_group": "C2/m", "cell": {"a": 10.157, "b": 9.246, "c": 7.03, "beta": 105.9}, "sites": [["Mg", "4g", 0, 0.1766, 0], ["Mg", "4i", 0.1986, 0, 0.3593], ["Mo", "4h", 0, 0.2534, 0.5], ["Mo", "4i", 0.2712, 0, 0.9047], ["O", "4i", 0.1393, 0, 0.0383], ["O", "4i", 0.2003, 0, 0.6318], ["O", "8j", 0.0387, 0.1513, 0.3036], ["O", "8j", 0.1309, 0.3482, 0.0225], ["O", "8j", 0.1342, 0.3573, 0.6113]]}}, "measured": ["Measured at 293 K: a = 10.157 Å, b = 9.246 Å, c = 7.030 Å and β = 105.90° (Gemmi et al., Journal of Applied Crystallography, 2015; COD 2300504). The relaxed volume is 5.2% larger. In the measured cell, the relaxed fractional coordinates put every atom within 0.11 Å of its measured place."], "notes_on_the_results": {"notes": ["Relaxed MgMoO₄: space group C2/m, 24 atoms in the primitive cell, 13.92 Å³ per atom, 3.66 g/cm³", "Neighbours: Mg1 and Mg2 have 6 O at 2.05 to 2.21 Å [MgO₆ octahedron, angles 80 to 99°]. Mo1 and Mo2 have 4 O at 1.75 to 1.86 Å [MoO₄ tetrahedron, angles 105 to 119°]. O1 has 1 Mo at 1.86 Å and 3 Mg (1 at 2.18 and 2 at 2.21 Å). O2, O4 and O5 have 1 Mo at 1.75 to 1.76 Å and 1 Mg at 2.05 to 2.09 Å. O3 has 1 Mo at 1.82 Å and 2 Mg at 2.10 and 2.15 Å. The shortest Mg–Mg distance is 3.28 Å and Mg–Mo 3.49 Å.", "Formation energy: −2.324 eV per atom, from hcp Mg (space group P6_3/mmc), bcc Mo (space group Im-3m) and O₂ molecules.", "Magnetism: no moments survive from a start with parallel spins.", "Band gap (PBE): 3.70 eV, indirect, from the zone-boundary point k = (1, 0, 0) to Γ. The least direct gap is 3.72 eV, at Γ. Here k is in the reciprocal axes of the conventional cell."]}, "run_times": {"this_calculation": ["VASP, PBE single point, 2 runs (24 atoms): 70 s (18 k-points, spin-polarised, light settings) and 2.7 min (75 k-points) on 32 vCPUs (AMD EPYC).", "The learned potential PET-OMat, finite-difference Hessian to precondition DFT's relaxation (24 atoms): 16 s on 4 vCPUs (Intel Xeon).", "VASP, PBE relaxation (24 atoms, 18 k-points, 3 steps): 1.8 min on 32 vCPUs (AMD EPYC).", "VASP, PBE single point with band energies (24 atoms, 36 k-points, bands at 84 k-points): 5.5 min on 32 vCPUs (AMD EPYC).", "Together these used 6.0 vCPU-hours."]}}